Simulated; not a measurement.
{"formula": "KTlCo2Cl6", "space_group": "C2/c", "property": "magnetic ordering temperature, exchange couplings and magnons", "method": {"name": "r²SCAN+U+rVV10 (U = 2.3 eV on Co) fit to collinear orders' energies, with a classical Monte Carlo", "program": "The DFT code and UppASD 6.0.2", "known_error": "On oxides and fluorides with a U it was mostly too low, and came within a quarter of the measured ordering temperature for 7 of 9 in our first test but only 1 of 11 in a second, where it gave 0.1 to 2 times the measured one, and it was far too high for a ferromagnetic iodide."}, "notes": ["These values belong to the calculated collinear order, which may well not be the real one, and another order would have others.", "The couplings are from the energies of collinear orders, with the relaxed crystal held. 22 runs were made, in cells of up to 40 atoms. The k-meshes have 9 to 18 points.", "The Curie–Weiss temperature is much rougher than an ordering temperature, and can have the wrong sign where couplings compete.", "A coupling's neighbours are the number of such pairs that an atom of its first site has, on average.", "With the same couplings, quantum spins S would have mean-field and Curie–Weiss temperatures (S + 1)/S times as large as these classical ones.", "With a U the couplings and magnons may still be too strong. Classical spins order too low, which can hide that in the temperature.", "The values leave out spin–orbit coupling.", "The remaining notes are on the crystal's structure and ground state.", "In our tests on five chlorides and bromides, the gap in r²SCAN with a U was up to 1.5 eV too narrow.", "r²SCAN+U+rVV10 can choose the wrong magnetic order, or give one to a crystal that really has none."], "caution": "Some of these results are doubtful; see the notes after them.", "structure": {"cell": {"a": 13.836, "b": 11.799, "c": 7.191, "beta": 104.99}, "sites": [["K", "4e", 0, 0.1045, 0.25], ["Tl", "4e", 0, 0.6847, 0.25], ["Co", "8f", 0.2146, 0.4119, 0.243], ["Cl", "8f", 0.1176, 0.0974, 0.6655], ["Cl", "8f", 0.1546, 0.2418, 0.1348], ["Cl", "8f", 0.1472, 0.4574, 0.5005]], "relaxed_in": "r²SCAN+U+rVV10 (U = 2.3 eV on Co)", "starting_structure": "a calculated one from the Alexandria database"}, "values": {"neel_temperature_K": 6.4, "mean_field_temperature_K": 42, "curie_weiss_temperature_K": -43, "model_keeps_the_order": null, "magnon_bandwidth_meV": null, "mean_spins_with_what_they_induce_μB": {"Co": 3.0}, "chief_couplings": [{"pair": "Co–Co", "distance_Å": 4.15, "neighbours": 2, "spins": "opposed", "J_meV": -5.31}, {"pair": "Co–Co", "distance_Å": 5.23, "neighbours": 1, "spins": "opposed", "J_meV": -0.04}, {"pair": "Co–Co", "distance_Å": 5.43, "neighbours": 1, "spins": "opposed", "J_meV": -0.08}, {"pair": "Co–Co", "distance_Å": 5.97, "neighbours": 1, "spins": "parallel", "J_meV": 0.02}, {"pair": "Co–Co", "distance_Å": 5.97, "neighbours": 2, "spins": "parallel", "J_meV": -0.01}, {"pair": "Co–Co", "distance_Å": 7.87, "neighbours": 1, "spins": "parallel", "J_meV": -0.13}, {"pair": "Co–Co", "distance_Å": 7.91, "neighbours": 2, "spins": "opposed", "J_meV": -0.06}, {"pair": "Co–Co", "distance_Å": 8.08, "neighbours": 1, "spins": "opposed", "J_meV": -0.04}]}, "ground_state": {"method": "r²SCAN+U+rVV10", "program": "dft", "energy_above_hull_meV_per_atom": 65, "magnetic_order": "antiferromagnetic"}, "notes_on_the_results": {"notes": ["They are fitted to E = −Σ J e·e over pairs of unit vectors, so a positive J favours parallel spins. There are 12 couplings, out to 8.1 Å, which take in those of longer bonds. Of the couplings, 4 are too small to tell from none, and taken as none. The fit misses the energies by 0.01 meV per spin, where those energies span 11 meV per spin.", "All of one atom's couplings add up to: Co +10.8 meV. In such a sum each counts as positive where it favours this order. In the model, parallel spins lie 11 meV per spin above this order, with the structure held.", "Cooled in UppASD, the model ends in a spiral or canted state, 0.01 meV per spin below this order. That gain is 0.2% of the cooled state's energy. In that state the Co–Co pairs at 7.87 Å that are parallel in this order have a mean cosine of −0.18, and the Co–Co pairs at 8.08 Å that are opposed in this order have a mean cosine of +0.18. The gain is under twice what the fit misses its own energies by, so it doesn't show which state is really lower.", "In a classical Monte Carlo (UppASD) the cooled state orders at 6.4 K, against 42 K in mean field. That state isn't the collinear order that was calculated, but is nearly level with it and has no net moment either, so its temperatures are taken for the crystal's.", "The remaining notes are on the crystal's structure and ground state.", "The crystal's relaxation moved far from the starting structure."]}, "run_times": {"this_property": ["r²SCAN+U+rVV10 single point, 22 runs (spin-polarised): from 15 s (20 atoms, 18 k-points) to 77 s (40 atoms, 12 k-points) on 16 vCPUs (Intel Xeon), summing to 12 min.", "UppASD, classical Heisenberg Monte Carlo temperature scan with the model's ground state and spin waves (4 spins and 22 couplings per cell, supercells of some thousands of spins): 73 s on 16 vCPUs (AMD EPYC).", "Together these used 3.4 vCPU-hours."]}}